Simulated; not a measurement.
{"formula": "AgHfCl6", "space_group": "C2/m", "property": "magnetic ground state among collinear orders", "method": {"name": "r²SCAN+rVV10", "program": "dft", "known_error": "On insulators without a U in our tests, it told rightly whether a magnet has a net moment or is an antiferromagnet in 124 of 135, missed measured ordered moments by 0.4 μB on average, and gave an order to 9 of 22 that really have none. Its competing phases and elements may have used any of our builds. Put on one zero, their energies agreed within 0.13 meV per atom in nine of ten, but about one magnetic run in fifty ended in another state."}, "notes": ["The moments are spins alone, and a site's is that within a sphere whose radius is about 0.4 of its atom's shortest bond.", "A label such as Cl2 counts that element's sites, in the structure's order.", "The values with spin–orbit coupling rest on a further run, with no atom moved and the spins started along c. All the others leave it out.", "Without a U, the gap in r²SCAN+rVV10 of a compound with moments on an open d shell can be several times too narrow."], "caution": "Some of these results are doubtful; see the notes after them.", "structure": {"cell": {"a": 9.974, "b": 7.142, "c": 6.595, "beta": 111.34}, "sites": [["Ag", "2a", 0, 0, 0], ["Hf", "2c", 0, 0, 0.5], ["Cl", "4i", 0.2335, 0, 0.4748], ["Cl", "8j", 0.0766, 0.2402, 0.7937]], "relaxed_in": "r²SCAN+rVV10", "starting_structure": "a calculated one from the Alexandria database"}, "values": {"magnetic_order": "antiferromagnetic", "kind_of_order_is_decided_in_this_method": true, "net_moment_μB_per_formula_unit": 0.0, "site_moments_μB": {"Ag": [0.36, -0.36], "Cl2": [0.12, -0.12]}, "with_spin_orbit": {"sizes_of_spin_moments_μB": {"Ag": 0.36}}, "without_it_on_the_same_k_points": {"sizes_of_spin_moments_μB": {"Ag": 0.36}}, "list_of_orders": [{"order": "the ground state's order (spins opposed in half of the Ag–Ag pairs at 6.12 Å and all at 6.60 Å)", "energy_meV_per_magnetic_atom": -8.4}, {"order": "spins opposed in none of the Ag–Ag pairs at 6.12 Å and all at 6.60 Å", "energy_meV_per_magnetic_atom": -6.1}, {"order": "spins opposed in all of the Ag–Ag pairs at 6.12 Å and all at 6.60 Å", "energy_meV_per_magnetic_atom": -6.0}, {"order": "spins opposed in half of the Ag–Ag pairs at 6.12 Å and none at 6.60 Å", "energy_meV_per_magnetic_atom": -3.7}, {"order": "parallel spins", "energy_meV_per_magnetic_atom": 0}]}, "ground_state": {"method": "r²SCAN+rVV10", "program": "dft", "energy_above_hull_meV_per_atom": 59}, "notes_on_the_results": {"notes": ["By their coarse meshes of k-points, the list's energies can be several meV off.", "The crystal's relaxation moved far from the starting structure.", "Spins are opposed in half of the Ag–Ag pairs at 6.13 Å and in all at 6.60 Å. The spins form alternating (1 1 −1) layers, 4.7 Å apart. With its spins parallel, the net moment is 1.00 μB per formula unit, which counts the spin outside the spheres too.", "This is the lowest state found from 11 collinear starts. The list's distances and energies, per Ag, are from rougher runs with fewer k-points, on the structure relaxed from parallel spins. With the two compared states relaxed and with the full k-points, this state lies 9.1 meV per Ag below parallel spins. The list leaves out further states, from −1.5 up."]}}